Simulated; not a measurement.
{"material": "amorphous Al₅₉P₂₃Si₁₈ oxide", "family": "silicate glasses and oxynitrides", "design": {"base": "Al", "second": "Si", "second_percent": 18, "third": "P", "third_percent": 23, "fourth": null, "fourth_percent": 0, "nitrogen": 0}, "nominal_atomic_percent": {"Al": 20.92, "O": 64.54, "P": 8.16, "Si": 6.38}, "method": "One cell of this glass, which learned potentials quenched from the melt and DFT then relaxed. One cell's values scatter about the glass's. Springs kept the hot anions from pairing. So fast a quench leaves more disorder than a real glass has, and the composition may really crystallise or unmix. VASP then calculated the cells in r²SCAN+rVV10 at one k-point, without spin. A learned potential proposes how the ions follow a strain or a field, and directions in which it slides are pinned. That can leave one cell's modulus a fifth too high. The moduli are Voigt's averages, an upper bound. Neighbours are counted within 1.32 times the cation's usual distance to its three nearest anions, and their means are over the cations. The mean bond length averages each kind of bond's median. The formation energy is from the elements' crystals and molecules, with no correction. The electrons' responses are plain r²SCAN's. The spectrum is of independent electrons on a finer mesh, with the empty bands raised by HSE06's shift. Tauc's line is fitted where α is 30,000 to 200,000 per cm, and no gap is given where it ends well below the cells' lowest transitions. The index is at 633 nm, from ε∞ in a finite field, with that spectrum's dispersion.", "check_against_measurements": {"summary": "Against measurements on dense films and bulk glasses of oxides and oxynitrides, this method's mean error, and its root-mean-square error in a change, were: density 1% low and 5% (45 cases); Young's modulus 18% low and 21% (29 cases); index 1% high and 3% (34 cases); dielectric constant κ 3% low and 37% (76 cases); Tauc gap 13% low and 23% (31 cases, and 1 with no value). Over amorphous materials of all sorts, they were 1% high and 2% for 50 bond lengths, and 1% high and 13% for 53 coordination numbers. No formation energy or thermal conductivity was compared.", "properties": {"density": {"bar": "met", "least_change_taken_as_resolved": "12%"}, "Young's modulus": {"bar": "missed, with an error in a change of 21% (23% among films), against a bar of 11% and 64% for predicting no change", "least_change_taken_as_resolved": "26%"}, "refractive index": {"bar": "missed, with an error in a change of 4.1% among films, against a bar of 3.5% and 19% for predicting no change", "least_change_taken_as_resolved": "7%"}, "dielectric constant κ": {"bar": "missed, with an error in a change of 37% (45% among films), against a bar of 15% and 90% for predicting no change", "least_change_taken_as_resolved": "45%"}, "Tauc gap": {"bar": "missed, with an error in a change of 23%, against a bar of 9% and 39% for predicting no change", "least_change_taken_as_resolved": "26%"}, "mean bond length": {"bar": "missed, with an error in a change of 2.7% among films, against a bar of 2% and 22% for predicting no change", "least_change_taken_as_resolved": "4%"}, "mean coordination number": {"bar": "missed, with an error in a change of 13% (15% among films), against a bar of 10% and 69% for predicting no change", "least_change_taken_as_resolved": "17%"}}}, "atoms_in_the_cell": {"Al": 20, "O": 62, "P": 8, "Si": 6}, "density_g_per_cm3": 2.573, "youngs_modulus_gpa": 86.806, "mean_coordination": 4.265, "mean_bond_length_angstrom": 1.708, "formation_energy_ev_per_atom": -2.96, "static_dielectric_constant": 5.275, "refractive_index": 1.534, "tauc_gap_ev": 7.032, "bulk_modulus_gpa": 57.421, "shear_modulus_gpa": 34.777, "electronic_dielectric_constant": 2.327, "hse06_gap_between_levels_at_gamma_ev": 5.649, "failures": [], "structure_from_the_learned_potential": {"cubic_cell_side_angstrom": 10.792, "positions_angstrom": {"Al": [[9.61, 8.208, 9.395], [0.241, 6.044, 2.198], [10.455, 7.358, 4.708], [0.692, 0.363, 2.594], [2.16, 9.86, 4.757], [5.562, 7.398, 6.504], [8.074, 1.825, 7.747], [1.2, 2.051, 5.08], [7.102, 2.262, 10.768], [6.896, 3.513, 5.306], [4.197, 3.827, 10.62], [2.961, 5.516, 2.221], [2.639, 8.397, 1.955], [10.567, 3.321, 8.963], [0.709, 8.463, 7.127], [4.199, 1.709, 1.359], [7.224, 0.416, 5.174], [1.367, 3.125, 1.017], [4.073, 9.903, 10.41], [4.683, 6.964, 0.521]], "O": [[8.9, 3.43, 8.226], [3.553, 8.392, 0.43], [1.78, 6.889, 1.954], [9.726, 5.679, 0.977], [4.445, 4.285, 8.966], [0.987, 1.545, 6.734], [2.969, 10.256, 6.28], [10.313, 7.752, 2.786], [0.603, 4.647, 8.237], [7.347, 1.933, 6.101], [8.1, 3.827, 0.224], [3.744, 2.846, 2.686], [7.94, 8.48, 9.87], [0.286, 7.368, 8.75], [0.272, 1.649, 9.04], [0.823, 1.757, 1.771], [3.44, 4.956, 3.842], [2.792, 2.803, 4.984], [5.326, 7.244, 4.828], [0.167, 6.641, 6.378], [7.161, 1.68, 9.158], [8.142, 3.954, 4.201], [5.236, 3.41, 4.696], [3.38, 0.084, 3.657], [6.359, 7.514, 0.764], [7.662, 9.911, 6.243], [2.855, 2.844, 0.206], [7.989, 1.279, 1.099], [4.003, 5.294, 0.768], [9.394, 8.664, 7.563], [10.664, 3.064, 4.641], [10.586, 3.581, 10.75], [7.963, 0.316, 3.633], [5.321, 9.312, 3.159], [3.537, 0.28, 0.703], [8.877, 7.998, 5.187], [7.661, 9.476, 1.402], [10.303, 8.573, 0.176], [5.433, 2.693, 0.411], [5.51, 0.284, 4.909], [9.644, 3.572, 2.246], [5.862, 9.719, 10.426], [0.618, 10.141, 7.962], [4.881, 6.722, 9.532], [9.85, 10.384, 2.147], [5.443, 0.89, 2.46], [6.751, 5.189, 8.986], [9.104, 5.946, 8.23], [3.508, 10.095, 8.758], [7.282, 4.622, 6.572], [1.389, 4.592, 1.951], [5.014, 5.906, 7.208], [10.341, 5.594, 3.851], [1.029, 0.449, 4.291], [4.287, 7.017, 2.373], [4.829, 8.824, 7.12], [7.225, 7.581, 6.993], [0.759, 8.746, 5.291], [2.99, 8.461, 3.813], [2.444, 8.172, 7.475], [9.46, 0.805, 7.38], [1.265, 9.548, 1.972]], "P": [[8.28, 8.545, 6.48], [5.236, 5.545, 8.656], [3.823, 3.485, 4.078], [3.43, 9.345, 7.431], [4.888, 0.002, 3.549], [9.41, 4.188, 0.862], [0.161, 0.783, 7.757], [6.935, 8.799, 0.189]], "Si": [[9.686, 4.042, 3.871], [10.714, 6.036, 7.855], [4.56, 7.943, 3.668], [10.523, 8.925, 1.686], [8.214, 0.086, 2.089], [7.978, 4.816, 7.96]]}}, "structure_relaxed_by_dft": {"cubic_cell_side_angstrom": 10.792, "positions_angstrom": {"Al": [[9.608, 8.218, 9.39], [0.238, 6.056, 2.193], [10.463, 7.359, 4.71], [0.702, 0.363, 2.593], [2.162, 9.856, 4.758], [5.577, 7.381, 6.494], [8.059, 1.821, 7.749], [1.198, 2.048, 5.079], [7.1, 2.275, 10.774], [6.883, 3.51, 5.309], [4.196, 3.824, 10.619], [2.955, 5.522, 2.219], [2.65, 8.404, 1.954], [10.566, 3.313, 8.964], [0.697, 8.471, 7.128], [4.191, 1.714, 1.359], [7.223, 0.416, 5.176], [1.362, 3.13, 1.014], [4.076, 9.904, 10.407], [4.684, 6.962, 0.514]], "O": [[8.901, 3.423, 8.232], [3.559, 8.393, 0.426], [1.779, 6.901, 1.967], [9.732, 5.682, 0.962], [4.443, 4.29, 8.971], [0.965, 1.554, 6.73], [2.972, 10.247, 6.284], [10.312, 7.755, 2.787], [0.604, 4.644, 8.251], [7.343, 1.933, 6.103], [8.106, 3.833, 0.222], [3.747, 2.834, 2.7], [7.943, 8.476, 9.878], [0.283, 7.376, 8.747], [0.279, 1.643, 9.044], [0.829, 1.776, 1.801], [3.429, 4.955, 3.838], [2.784, 2.81, 4.991], [5.356, 7.232, 4.814], [0.16, 6.642, 6.378], [7.144, 1.703, 9.161], [8.13, 3.945, 4.2], [5.224, 3.419, 4.701], [3.379, 0.072, 3.658], [6.358, 7.517, 0.77], [7.666, 9.906, 6.233], [2.856, 2.842, 0.219], [7.998, 1.284, 1.088], [3.993, 5.298, 0.761], [9.393, 8.668, 7.562], [10.667, 3.064, 4.627], [10.584, 3.571, 10.754], [7.961, 0.318, 3.63], [5.31, 9.307, 3.148], [3.531, 0.283, 0.697], [8.886, 7.997, 5.19], [7.669, 9.478, 1.395], [10.308, 8.576, 0.171], [5.434, 2.703, 0.423], [5.514, 0.274, 4.892], [9.633, 3.587, 2.241], [5.864, 9.716, 10.436], [0.615, 10.147, 7.95], [4.892, 6.722, 9.533], [9.859, 10.391, 2.14], [5.433, 0.878, 2.448], [6.746, 5.176, 8.984], [9.105, 5.946, 8.239], [3.523, 10.074, 8.752], [7.29, 4.621, 6.569], [1.387, 4.605, 1.934], [5.02, 5.901, 7.211], [10.33, 5.597, 3.843], [1.033, 0.443, 4.292], [4.277, 7.018, 2.365], [4.816, 8.794, 7.103], [7.233, 7.582, 6.992], [0.766, 8.745, 5.291], [2.993, 8.451, 3.828], [2.43, 8.171, 7.481], [9.453, 0.811, 7.398], [1.271, 9.549, 1.98]], "P": [[8.285, 8.546, 6.475], [5.237, 5.544, 8.657], [3.814, 3.485, 4.083], [3.428, 9.331, 7.427], [4.885, 10.785, 3.539], [9.414, 4.192, 0.858], [0.156, 0.786, 7.757], [6.937, 8.796, 0.191]], "Si": [[9.676, 4.042, 3.869], [10.72, 6.035, 7.86], [4.564, 7.932, 3.669], [10.528, 8.926, 1.683], [8.221, 0.089, 2.084], [7.982, 4.811, 7.963]]}}, "run_times": ["melt and quench on the learned potential PET-MAD-S 1.6 (with VASP's single points, to correct its pressure), 6 runs (96 to 104 atoms): 4,772 to 5,291 s each on 4 vCPUs (Intel Xeon).", "r²SCAN+rVV10 relaxation in VASP, 6 runs (96 to 104 atoms): 235 to 337 s each on 16 vCPUs (AMD EPYC).", "r²SCAN response to a field in VASP, 4 runs (96 to 104 atoms): 905 to 1,667 s each on 16 vCPUs (AMD EPYC).", "r²SCAN+rVV10 force constants in VASP, 4 runs (96 to 104 atoms): 578 to 780 s each on 16 vCPUs (AMD EPYC).", "r²SCAN+rVV10 elastic constants in VASP, 6 runs (96 to 104 atoms): 615 to 1,275 s each on 16 vCPUs (AMD EPYC, Intel Xeon).", "HSE06 levels in VASP, 4 runs (96 to 104 atoms): 124 to 223 s each on 16 vCPUs (AMD EPYC).", "r²SCAN optical spectrum in VASP, 4 runs (96 to 104 atoms): 326 to 552 s each on 16 vCPUs (AMD EPYC).", "r²SCAN response to a field in VASP (again, by damped steps, as the Born charges had missed their sum rule) (96 atoms): 1,561 s on 16 vCPUs (AMD EPYC)."]}